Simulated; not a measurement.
{"formula": "VFe4AlSi2", "space_group": "R-3m", "property": "surface energy and band edges", "of": {"face": "(1 0 -1 1)", "terminations": ["Al, with Fe at 0.42 Å beneath it as cut", "Fe, with Si at 0.42 Å, Fe at 0.84 Å and V at 1.25 Å beneath it as cut"]}, "method": {"name": "r²SCAN on a slab, with HSE06 for the band edges that are marked so", "program": "dft", "known_error": "In our tests on ten faces, ionisation energies were on average 0.4 eV off in HSE06 and 0.8 in r²SCAN, and up to 1.1 and 1.7 too low (MgO), and seven faces' affinities 0.3 and 0.4 eV off on average, and up to 0.9 and 1.2; the surface energy is untested."}, "notes": ["The slab has no spin, so any moment that Fe would take up at the face is left out.", "The band edges given are the crystal's own.", "The surface stress is rough: in our test on one face of a metal, it went from 0.8 to 1.9 N/m with the mesh and the thickness.", "The slab's two sides differ, so its energy and stress are their means, and any pair of numbers is in the order of the terminations.", "The slab is bare and stoichiometric. A learned potential (PET-OMat) chose its cut and starting positions, from which r²SCAN relaxed it, with its middle held. A reconstruction may have been missed.", "The remaining notes are on the crystal's structure and ground state.", "In an intermetallic compound, boride, carbide or silicide of a transition metal, the gap in r²SCAN can be too wide as well as too narrow."], "caution": "Some of these results are doubtful; see the notes after them.", "structure": {"cell": {"a": 3.92, "c": 19.24}, "sites": [["V", "3a", 0, 0, 0], ["Fe", "6c", 0, 0, 0.1236], ["Fe", "6c", 0, 0, 0.3732], ["Al", "3b", 0, 0, 0.5], ["Si", "6c", 0, 0, 0.2486]], "relaxed_in": "r²SCAN", "starting_structure": "a guess, made by putting other elements into another crystal's structure, and relaxing or resizing it with learned potentials", "slab": {"atoms": 48, "thickness_A": 20.1, "surface_cell": {"a": 3.92, "b": 6.8, "gamma": 106.8}}}, "values": {"mean_surface_energy_J_per_m2": 3.38, "ionisation_energy_eV": [3.91, 4.26], "electron_affinity_eV": [3.23, 3.59], "ionisation_energy_hse06_eV": [3.82, 4.29], "electron_affinity_hse06_eV": [2.4, 2.87], "work_function_eV": [3.94, 4.29], "mean_tensile_surface_stress_averaged_over_directions_N_per_m": 2.6, "outer_atoms_move_out_from_slab_middle_A": [{"Al": -0.06}, {"Fe": -0.16}]}, "ground_state": {"method": "r²SCAN", "program": "dft", "energy_above_hull_meV_per_atom": 0, "magnetic_order": "none"}, "notes_on_the_results": {"notes": ["The slab has no gap, because its faces have states of their own or charge passes between them. Moments or a larger reconstruction could open a gap and lower the energy.", "HSE06 was run on a mesh that is coarse for a slab with no gap, so its band edges are less sure.", "HSE06 changes the step in potential across the face by 0.4 eV, far more than usual, so its band edges are less sure.", "The cut breaks 23.5 Fe–Si (2.38 to 2.42 Å), 15.7 Fe–Al (2.41 to 2.44 Å), 11.8 Al–Si (2.76 Å), 7.8 V–Fe (2.39 Å) and 7.8 V–Si (2.79 Å) bonds per nm², besides 19.6 Fe–Fe (2.73 to 2.81 Å) contacts, for the two new faces together.", "Another cut of this face gives 3.37 J/m²."]}, "run_times": {"this_property": ["The learned potential PET-OMat, first guess at the structure, which DFT may not use (8 atoms): 11 s on 4 vCPUs (Intel Xeon).", "The learned potential PET-OMat, screening and relaxations of candidate slabs, 3 runs (at most 128 atoms): from 29 s (1 face) to 4.6 min (15 faces) on 16 vCPUs (AMD EPYC), summing to 6.2 min.", "r²SCAN relaxation in a fixed cell, 14 runs (cell with vacuum): from 12 s (16 atoms, 100 k-points, 4 steps) to 3.7 min (96 atoms, 30 k-points, 4 steps) on 16 vCPUs, summing to 21 min.", "r²SCAN relaxation in a fixed cell (16 atoms, 36 k-points, cell with vacuum, 6 steps): 14 s on 4 vCPUs (AMD EPYC).", "r²SCAN single point, 19 runs: from 14 s (16 atoms, 240 k-points) to 3.7 min (48 atoms, 112 k-points, cell with vacuum) on 16 vCPUs, summing to 32 min.", "r²SCAN single point, 10 runs: from 9 s (16 atoms, 36 k-points, cell with vacuum) to 53 s (16 atoms, 196 k-points, cell with vacuum) on 4 vCPUs, summing to 4.8 min.", "HSE06 single point with band energies (8 atoms, 196 k-points, bands at 1 k-point): 12 s on 16 vCPUs (Intel Xeon).", "r²SCAN single point with band energies, 2 runs (8 atoms, bands at 1 k-point): 3 s (196 k-points) and 4 s (256 k-points) on 4 vCPUs (AMD EPYC).", "r²SCAN single point with band energies (96 atoms, 56 k-points, bands at 20 k-points, cell with vacuum): 7.8 min on 16 vCPUs (Intel Xeon).", "HSE06 single point, 5 runs (cell with vacuum): from 24 s (16 atoms, 36 k-points) to 10 min (64 atoms, 9 k-points) on 16 vCPUs, summing to 23 min.", "Together these used 24 vCPU-hours.", "These runs were for 5 cuts of its faces together."]}}